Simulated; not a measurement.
{"series": "The residual resistivity of aluminides with Ta on sites of Al, about 3 for each 100 of all the crystal's sites", "what_changes": "the host", "about": "These values are gathered from the members' own records, and the series may have further members that aren't given here. A pair of members is compared in the methods that have both. The methods disagree on it if two put it in opposite orders, each by more than any stated margin, and it's otherwise too close to tell if one is within that margin. Signs are counted likewise. A percentage is null where the mean size is within the margin. Agreement between methods doesn't show that they're right.", "quantities": [{"quantity": "the residual resistivity, in µΩ·cm", "methods_and_checks": ["The Kubo–Greenwood formula on plane-wave DFT in VASP, with our own extrapolation from an added scattering rate η to none, in three random supercells of about 200 sites, with their atoms at rest after relaxations by a learned potential and then PBEsol. The cells' scatter leaves a value unsure by several per cent or more, in all the methods alike, so close members' order is unsure. We didn't calculate whether a crystal would hold so much disorder. We compared about 680 of our results with about 3 defects for each 100 sites, in PBEsol, with the dilute limit by another method and program, which they needn't match exactly. In hosts with ample carriers, about 530 defects with no spin gave a median of 0.99 times that limit, with four fifths between 0.78 and 1.22 times, and all between 0.3 and 2.5. Another 70 weak scatterers, whose limit is under 5 µΩ·cm, gave 0.8 to 2.3 times, and 34 that were run with spin 0.2 to 1.9. In semimetals and other hosts with few carriers, 46 gave 0.1 to 3.3 times. That leaves out the cases that we call unresolved and ten whose guests lay in another place, and no larger amount was compared. The functionals share these errors, so their spread is no bound on them. This method narrowly passed its lab check on crystals. r²SCAN (or PBEsol, for three with moments) was off by a factor of 1.32 on average, where our limit for passing is 1.35, against the measured residual resistivities of 21 crystals with 2 to 26% of vacancies or solutes. It gave 0.6 to 1.3 times the measured value, but 3.5 times for one nitride whose perfect crystal is unstable. It put in the right order all ten pairs that differ only in amount, and whose measured values differ by over 20%. None had interstitials or exchanged atoms, and none was of NiAl, TiN, Ru, Mo, Rh or Ir."], "members": [{"member": "CuAl2 (θ phase), with 2.9 for each 100 of all its sites, which is 4% of its Al sites", "r²SCAN": 40.3, "PBEsol": 39.3, "LDA": 39.1}, {"member": "NiAl (CsCl type), with 2.8 for each 100 of all its sites, which is 6% of its Al sites", "PBEsol": 30.7, "r²SCAN": 29.6, "LDA": 31.4}, {"member": "RuAl (CsCl type), with 2.8 for each 100 of all its sites, which is 6% of its Al sites", "r²SCAN": 11.2, "PBEsol": 11.4, "LDA": 11.5}], "agreement": {"margin": 2.0, "all methods": {"on_each_member's_sign": {"agree": 3, "disagree": 0}, "on_each_pair's_order": {"agree": 3, "disagree": 0}}, "PBEsol against r²SCAN": {"on_each_member's_sign": {"agree": 3, "disagree": 0}, "on_each_pair's_order": {"agree": 3, "disagree": 0}, "mean_difference": 0.1, "mean_absolute_difference_as_percent_of_the_mean_size": 2.8, "mean_absolute_difference_in_changes_between_members_as_percent_of_their_mean_size": 7.2}, "LDA against r²SCAN": {"on_each_member's_sign": {"agree": 3, "disagree": 0}, "on_each_pair's_order": {"agree": 3, "disagree": 0}, "mean_difference": 0.3, "mean_absolute_difference_as_percent_of_the_mean_size": 4.1, "mean_absolute_difference_in_changes_between_members_as_percent_of_their_mean_size": 10.3}}}]}